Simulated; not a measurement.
{"formula": "B4C", "space_group": "Cm", "property": "a dopant's or impurity's charge states, levels and formation energy", "of": {"defect": "Br on C's site", "site": ["C", "2a", 0.5729, 0, 0.9234]}, "series": ["Guests on C's site in B4C (Cm)", "Br on C's site in different crystals"], "results": {"r²SCAN": {"method": {"name": "r²SCAN supercell at one k-point, searched from several starting structures in PBEsol, corrected for its size, and set against HSE06's band edges", "program": "VASP 6.6.1 for the supercells and the alignment of the band edges, and our DFT code for the host's permittivities, gap in HSE06 and competing phases, with our own scripts for the search, the relaxations and the size correction", "known_error": "As it's run here, against 16 measured levels of s and p elements on a site (12 in Si or Ge), this method was 0.09 eV off on average, or 7% of the gap (34% at worst), where guessing mid-gap is 31% off. That passed our mark. It gave no value for 2 more. The tests of the method as it's run here weren't blind: the calculation, and our rules for which values count, were refined after results on those cases had been seen, though nothing was fitted to them. Formation energies were checked only for 8 interstitial 3d metals in Si, and were 0.43 eV (16%) from measured ones on average, and mostly too low.", "formation_energies": "They are VASP's, and aren't shifted to our DFT code's, since no repeat in that code gave one. Only one of the host's elements is set by our DFT code's formation energy of the host. VASP's PAW files here are lighter, and on 247 binary compounds such files' formation energies differed from our DFT code's by 2% on average, but by up to 0.6 eV an ion in oxides."}, "values": {"stable_charges": null, "transition_levels": null, "formation_energy_with_fermi_level_at_valence_band_top_eV": null, "formation_energy_with_fermi_level_in_mid_gap_eV": null}}, "HSE06": {"method": {"name": "HSE06 supercell at one k-point, with the atoms relaxed from where r²SCAN left them after a search in PBEsol, and corrected for its size", "program": "Our DFT code, after the semilocal runs in VASP 6.6.1, with our own scripts for the search, the relaxations and the size correction", "known_error": "As it's run here, against 18 measured levels of s and p elements on a site (13 in Si or Ge), this method was 0.08 eV off on average, or 9% of the gap (36% at worst), and mostly too high, where guessing mid-gap is 32% off. That passed our mark. The tests of the method as it's run here weren't blind: the calculation, and our rules for which values count, were refined after results on those cases had been seen, though nothing was fitted to them."}, "values": {"stable_charges": null, "transition_levels": null}}, "DD-RSH-CAM": {"method": {"name": "DD-RSH-CAM supercell at one k-point, with the atoms relaxed from where r²SCAN left them after a search in PBEsol, and corrected for its size", "program": "Our DFT code, after the semilocal runs in VASP 6.6.1, with our own scripts for the search, the relaxations and the size correction", "known_error": "As it's run here, against 16 measured levels of s and p elements on a site (13 in Si or Ge), this method was 0.10 eV off on average, or 10% of the gap (42% at worst), and mostly too high, where guessing mid-gap is 31% off. That passed our mark. It gave no value for 2 more. The tests of the method as it's run here weren't blind: the calculation, and our rules for which values count, were refined after results on those cases had been seen, though nothing was fitted to them."}, "values": {"stable_charges": null, "transition_levels": null}}}, "explaining_quantities": {"about": "These are for the first supercell, and the charges that came out stable, except those whose energy is only an estimate. Each functional relaxes from the last one's structure, and stops once it's predicted to gain under 8 meV more (16 in r²SCAN, after its first step), so distances may be a few hundredths of an Å off its own minimum, or still the last one's. One k-point can split bonds that should be equal, by as much as 6% for a soft centre in a narrow gap, and so a splitting of that size doesn't show a real distortion. A guest's move off its site may be false too. Orbitals are Kohn–Sham ones at the supercell's one k-point, which misses the band edges, and count from that functional's own valence-band top with no correction for the cell's charge, so they aren't transition levels. The nearest atoms needn't all be bonded.", "host_band_edges_on_r²SCAN's_structure_with_the_mean_potentials_aligned": {"r²SCAN": {"valence_band_top_eV": 0.0, "conduction_band_bottom_eV": 3.24}, "HSE06": {"valence_band_top_eV": -0.43, "conduction_band_bottom_eV": 3.37}}, "r²SCAN": {"moments_and_shares": "within VASP's atomic spheres", "nearest_atoms_of_the_replaced_atom_Å": {"B": [1.43, 1.6, 1.61, 1.61]}, "by_charge": {"+3": {"is_settled": false, "nearest_atoms_Å": {"B": [1.94, 1.94, 1.95], "C": [2.79]}, "guest_off_its_site_Å": 0.42, "largest_move_of_a_host_atom_Å": 2.5, "the_cell's_moment_μB": 0, "highest_filled_orbital": {"eV": -0.29, "percent_on_the_guest": 0}, "lowest_empty_orbital": {"eV": 2.42, "percent_on_the_guest": 0}}, "+2": {"is_settled": false, "nearest_atoms_Å": {"B": [1.94, 1.94, 1.94], "C": [2.79]}, "guest_off_its_site_Å": 0.42, "largest_move_of_a_host_atom_Å": 2.55, "the_cell's_moment_μB": 1, "moment_on_the_guest_μB": 0.0, "highest_filled_orbital": {"eV": 2.03, "percent_on_the_guest": 0}, "lowest_empty_orbital": {"eV": 2.82, "percent_on_the_guest": 0}}, "0": {"is_settled": false, "nearest_atoms_Å": {"B": [1.94, 1.95, 1.95], "C": [2.79]}, "guest_off_its_site_Å": 0.4, "largest_move_of_a_host_atom_Å": 2.05, "the_cell's_moment_μB": 1, "moment_on_the_guest_μB": 0.0, "highest_filled_orbital": {"eV": 1.51, "percent_on_the_guest": 0}, "lowest_empty_orbital": {"eV": 2.07, "percent_on_the_guest": 1}}, "-2": {"is_settled": false, "nearest_atoms_Å": {"B": [1.95, 1.95, 1.96], "C": [2.82]}, "guest_off_its_site_Å": 0.41, "largest_move_of_a_host_atom_Å": 2.15, "the_cell's_moment_μB": 1, "moment_on_the_guest_μB": 0.0, "highest_filled_orbital": {"eV": 1.89, "percent_on_the_guest": 0}, "lowest_empty_orbital": {"eV": 2.35, "percent_on_the_guest": 1}}, "-3": {"is_settled": false, "nearest_atoms_Å": {"B": [1.95, 1.96, 1.96], "C": [2.8]}, "guest_off_its_site_Å": 0.41, "largest_move_of_a_host_atom_Å": 2.12, "the_cell's_moment_μB": 0, "highest_filled_orbital": {"eV": 1.94, "percent_on_the_guest": 1}, "lowest_empty_orbital": {"eV": 3.19, "percent_on_the_guest": 2}}}}, "HSE06": {"moments_and_shares": "Hirshfeld's and Voronoi's, in our DFT code", "nearest_atoms_of_the_replaced_atom_Å": {"B": [1.43, 1.6, 1.61, 1.61]}, "by_charge": {"+3": {"is_settled": false, "nearest_atoms_Å": {"B": [1.93, 1.93, 1.93], "C": [2.78]}, "guest_off_its_site_Å": 0.42, "largest_move_of_a_host_atom_Å": 2.5, "the_cell's_moment_μB": 0, "highest_filled_orbital": {"eV": -0.34, "percent_on_the_guest": 0}, "lowest_empty_orbital": {"eV": 3.02, "percent_on_the_guest": 0}}, "+2": {"is_settled": false, "nearest_atoms_Å": {"B": [1.93, 1.93, 1.94], "C": [2.78]}, "guest_off_its_site_Å": 0.43, "largest_move_of_a_host_atom_Å": 2.54, "the_cell's_moment_μB": 1, "moment_on_the_guest_μB": 0.0, "highest_filled_orbital": {"eV": 2.26, "percent_on_the_guest": 0}, "lowest_empty_orbital": {"eV": 3.36, "percent_on_the_guest": 0}}, "0": {"is_settled": false, "nearest_atoms_Å": {"B": [1.92, 1.94, 1.94], "C": [2.78]}, "guest_off_its_site_Å": 0.4, "largest_move_of_a_host_atom_Å": 2.04, "the_cell's_moment_μB": 1, "moment_on_the_guest_μB": 0.01, "highest_filled_orbital": {"eV": 1.64, "percent_on_the_guest": 0}, "lowest_empty_orbital": {"percent_on_the_guest": 1}}, "-2": {"is_settled": false, "nearest_atoms_Å": {"B": [1.94, 1.94, 1.95], "C": [2.81]}, "guest_off_its_site_Å": 0.41, "largest_move_of_a_host_atom_Å": 2.15, "the_cell's_moment_μB": 1, "moment_on_the_guest_μB": 0.01, "highest_filled_orbital": {"eV": 2.06, "percent_on_the_guest": 0}, "lowest_empty_orbital": {"eV": 2.9, "percent_on_the_guest": 1}}, "-3": {"is_settled": false, "nearest_atoms_Å": {"B": [1.95, 1.94, 1.95], "C": [2.79]}, "guest_off_its_site_Å": 0.42, "largest_move_of_a_host_atom_Å": 2.12, "the_cell's_moment_μB": 0, "highest_filled_orbital": {"eV": 2.06, "percent_on_the_guest": 1}, "lowest_empty_orbital": {"eV": 3.74, "percent_on_the_guest": 1}}}}, "DD-RSH-CAM": {"moments_and_shares": "Hirshfeld's and Voronoi's, in our DFT code", "nearest_atoms_of_the_replaced_atom_Å": {"B": [1.43, 1.6, 1.61, 1.61]}, "by_charge": {"+3": {"is_settled": false, "nearest_atoms_Å": {"B": [1.93, 1.93, 1.93], "C": [2.77]}, "guest_off_its_site_Å": 0.43, "largest_move_of_a_host_atom_Å": 2.49, "the_cell's_moment_μB": 0, "highest_filled_orbital": {"eV": -0.35, "percent_on_the_guest": 0}, "lowest_empty_orbital": {"eV": 3.23, "percent_on_the_guest": 0}}, "+2": {"is_settled": false, "nearest_atoms_Å": {"B": [1.93, 1.93, 1.94], "C": [2.78]}, "guest_off_its_site_Å": 0.44, "largest_move_of_a_host_atom_Å": 2.54, "the_cell's_moment_μB": 1, "moment_on_the_guest_μB": 0.0, "highest_filled_orbital": {"eV": 2.23, "percent_on_the_guest": 0}, "lowest_empty_orbital": {"eV": 3.56, "percent_on_the_guest": 0}}, "0": {"is_settled": false, "nearest_atoms_Å": {"B": [1.93, 1.94, 1.94], "C": [2.77]}, "guest_off_its_site_Å": 0.41, "largest_move_of_a_host_atom_Å": 2.04, "the_cell's_moment_μB": 1, "moment_on_the_guest_μB": 0.01, "highest_filled_orbital": {"eV": 1.62, "percent_on_the_guest": 0}, "lowest_empty_orbital": {"eV": 2.81, "percent_on_the_guest": 1}}, "-2": {"is_settled": false, "nearest_atoms_Å": {"B": [1.94, 1.94, 1.95], "C": [2.8]}, "guest_off_its_site_Å": 0.41, "largest_move_of_a_host_atom_Å": 2.15, "the_cell's_moment_μB": 1, "moment_on_the_guest_μB": 0.01, "highest_filled_orbital": {"eV": 2.02, "percent_on_the_guest": 1}, "lowest_empty_orbital": {"percent_on_the_guest": 1}}, "-3": {"is_settled": false, "nearest_atoms_Å": {"B": [1.95, 1.95, 1.95], "C": [2.79]}, "guest_off_its_site_Å": 0.42, "largest_move_of_a_host_atom_Å": 2.12, "the_cell's_moment_μB": 0, "highest_filled_orbital": {"eV": 2.02, "percent_on_the_guest": 1}, "lowest_empty_orbital": {"eV": 3.95, "percent_on_the_guest": 1}}}}}, "structure": {"host": {"relaxed_in": "r²SCAN", "relaxed_by": "our DFT code", "cell": {"a": 8.752, "b": 5.594, "c": 5.045, "beta": 118.81}, "sites": [["B", "2a", 0, 0, 0], ["B", "2a", 0.1853, 0, 0.6569], ["B", "2a", 0.3835, 0, 0.6313], ["B", "2a", 0.694, 0, 0.8085], ["B", "4b", 0.0249, 0.1624, 0.324], ["B", "4b", 0.1327, 0.2567, 0.1186], ["B", "4b", 0.251, 0.2543, 0.5142], ["B", "4b", 0.3567, 0.1609, 0.3041], ["C", "2a", 0.1965, 0, 0.9944], ["C", "2a", 0.5729, 0, 0.9234], ["C", "2a", 0.8176, 0, 0.701]], "starting_structure": "a calculated one from the Alexandria database"}, "defect_in_r²SCAN": {"supercell_vectors_Å": [[-4.862, 0.0, 8.841], [-8.752, -5.594, 0.0], [8.752, -5.594, 0.0]], "the_16_nearest_atoms_from_the_guest_by_charge_Å": {"+3, not settled": [["B", -1.43, -0.01, -1.3], ["B", -0.29, 1.55, 1.12], ["B", -0.3, -1.56, 1.12], ["C", 2.61, 0.0, -0.96], ["B", -0.79, 0.9, -2.64], ["B", -0.79, -0.92, -2.63], ["C", 0.54, 2.85, 0.5], ["C", 0.54, -2.86, 0.5], ["B", 1.21, 1.94, 1.89], ["B", 1.21, -1.95, 1.88], ["B", 2.13, 1.37, -1.62], ["B", 2.13, -1.38, -1.62], ["B", -1.23, 2.84, 0.51], ["B", -2.23, 1.44, -1.67], ["B", -2.23, -1.45, -1.67], ["B", -1.23, -2.85, 0.51]], "+2, not settled": [["B", -1.44, 0.0, -1.3], ["B", -0.3, 1.56, 1.12], ["B", -0.3, -1.56, 1.12], ["C", 2.61, 0.0, -0.99], ["B", -0.8, 0.9, -2.64], ["B", -0.79, -0.91, -2.63], ["C", 0.54, -2.86, 0.5], ["C", 0.54, 2.86, 0.5], ["B", 1.21, 1.94, 1.89], ["B", 1.21, -1.95, 1.89], ["B", 2.12, 1.37, -1.62], ["B", 2.12, -1.37, -1.63], ["B", -1.24, 2.84, 0.51], ["B", -1.23, -2.84, 0.51], ["B", -2.24, 1.45, -1.67], ["B", -2.24, -1.45, -1.67]], "0, not settled": [["B", -1.43, -0.02, -1.3], ["B", -0.28, -1.57, 1.11], ["B", -0.28, 1.57, 1.12], ["C", 2.64, 0.0, -0.89], ["B", 2.76, 0.09, 0.66], ["B", -0.77, 0.89, -2.62], ["B", -0.76, -0.93, -2.62], ["C", 0.57, 2.85, 0.5], ["C", 0.57, -2.87, 0.49], ["B", 1.21, -1.97, 1.91], ["B", 1.19, 1.96, 1.94], ["B", 2.24, 1.34, -1.63], ["B", 2.26, -1.36, -1.62], ["B", -2.23, 1.44, -1.65], ["B", -1.24, 2.84, 0.48], ["B", -2.23, -1.48, -1.66]], "-2, not settled": [["B", -1.47, 0.04, -1.28], ["B", -0.31, 1.59, 1.1], ["B", -0.3, -1.59, 1.11], ["C", 2.68, -0.07, -0.88], ["B", -0.79, -0.89, -2.6], ["B", -0.79, 0.94, -2.58], ["C", 0.55, 2.85, 0.49], ["B", 2.89, -0.08, 0.63], ["C", 0.55, -2.87, 0.5], ["B", 1.21, 1.95, 1.89], ["B", 1.19, -1.97, 1.92], ["B", 2.23, -1.38, -1.62], ["B", 2.3, 1.3, -1.6], ["B", -0.25, 1.4, 2.79], ["B", -2.25, -1.45, -1.63], ["B", 0.7, 1.85, -2.44]], "-3, not settled": [["B", -1.48, 0.05, -1.27], ["B", -0.31, 1.59, 1.1], ["B", -0.31, -1.59, 1.11], ["C", 2.65, -0.06, -0.89], ["B", -0.8, -0.88, -2.6], ["B", -0.8, 0.95, -2.58], ["B", 2.84, -0.1, 0.64], ["C", 0.55, 2.85, 0.49], ["C", 0.54, -2.86, 0.49], ["B", 1.21, 1.95, 1.9], ["B", 1.18, -1.96, 1.93], ["B", 2.21, -1.37, -1.62], ["B", 2.29, 1.31, -1.6], ["B", -0.25, 1.39, 2.8], ["B", -2.26, -1.44, -1.63], ["B", 0.69, 1.86, -2.44]]}}}, "notes": {"on all the methods": ["Charges from +3 to −3 were calculated, in a supercell of 120 atoms whose images lie 10.1 Å apart. There, at one mean-value k-point, away from Γ, VASP relaxed 119 defect structures with PBEsol, and then, with r²SCAN, the best at each charge that the defect held. A relaxation stops, often at its first step in the second functional, once it is predicted to gain under 4 meV more in the first or 8 meV in the second (16 after its first step), and that gain is counted. One that runs out of steps may have up to 50 meV left. The size correction (after Kumagai and Oba) uses a static permittivity of 7.3 to 8.2 by axis. Each of three sites of C had its own search through the charges. The numbers here are for the site C2, on which the defect costs least in PBEsol at a charge of +3.", "At a charge of +1 at least one starting structure didn't settle, or moved atoms too far out for this cell, and is left out.", "The levels on the other sites are only for information, and are from r²SCAN's energies, counted from HSE06's valence-band top. On C3 it costs 1.81 eV more in mid-gap, and has (+3/+2) at 0.76 eV; (+2/+1) at 2.73 eV; (+1/−1) at 2.82 eV. On C1 it costs 1.72 eV more in mid-gap, and has (+3/+2) at 0.62 eV; (+2/+1) at 1.09 eV; (+1/0) at 2.15 eV; (0/−1) at 2.53 eV.", "Only the nearest neighbours are listed, so longer bonds may be left out.", "An element's sites are numbered in the order in which the structure lists them.", "Every value leaves out spin–orbit coupling, which in r²SCAN hardly changes the host's gap.", "The host was relaxed with its symmetry kept. On a coarser k-mesh that both codes took, VASP's gap with the supercell's PAW files differs from our DFT code's in HSE06 by −0.003 eV (−0.1%), and in DD-RSH-CAM by −0.001 eV (+0.0%).", "DD-RSH-CAM's share of exact exchange comes from the electronic permittivity in r²SCAN, and wasn't made self-consistent. Fitted to the screening in the random-phase approximation on r²SCAN's bands, its inverse range is 1.51 Å⁻¹.", "The search can miss a lower structure. In the quickest 59 settled defects of a random sample, twelve further random starting structures at each charge that they held lowered the least energy at some Fermi level by over 0.1 eV in 8, in r²SCAN's first supercell, and by up to 1.3 eV (26% of that gap). This record's search had no such random structures.", "To scale any error here, 0.1 eV is 2.6% of this crystal's gap in HSE06. The tests and other runs of ours that the methods' notes cite mostly used earlier builds of the programs."], "on r²SCAN": ["The band edges are HSE06's, by our DFT code, 3.8 eV apart, with the top placed by VASP. Aligned by the mean electrostatic potential, HSE06's valence-band top lies 0.43 eV below r²SCAN's, and its conduction-band bottom 0.13 eV above r²SCAN's, whose gap is 3.24 eV with the supercell's settings. Unless it is said below, a deep level stays put while those edges move, so its depth changes by that edge's shift.", "The defect's levels aren't settled, since at a charge of +1 a rearrangement reached the far half of the cell. Started from the same rearrangement, the perfect supercell gains nothing that matters in PBEsol, so the rearrangement is the defect's own, and reaches too far for this cell.", "The study goes on without counting those runs of the defect, so none of the numbers below is settled. As the Fermi level rises through the gap, the defect's charge goes from +3 to +2, then 0, then −2, then −3. (+3/+2) lies 1.77 eV above the valence-band top and 2.03 eV below the conduction-band bottom. (+2/0) lies 2.27 eV above the valence-band top and 1.53 eV below the conduction-band bottom. It takes more than one electron at once (negative U), and there the charge +1 lies 0.31 eV higher. (0/−2) lies 2.89 eV above the valence-band top and 0.91 eV below the conduction-band bottom. It takes more than one electron at once (negative U), and there the charge −1 lies 0.12 eV higher. (−2/−3) lies 3.43 eV above the valence-band top and 0.37 eV below the conduction-band bottom.", "At a charge of +3, it has 3 B at 1.94 Å, where C had 4 B at 1.43 to 1.61 Å (of which 1 B is now 3.21 Å away), and lies 0.4 Å off the site, and 2 B atoms have moved 2.4 to 2.5 Å off their sites. At a charge of +2, with one unpaired electron and 37% of the atoms' spin on one B, it has 3 B at 1.94 Å, where C had 4 B at 1.43 to 1.61 Å (of which 1 B is now 3.20 Å away), and lies 0.4 Å off the site, and 2 B atoms have moved 2.4 to 2.5 Å off their sites. At a charge of 0, with one unpaired electron and 48% of the atoms' spin on two B and one C, it has 3 B at 1.94 Å, where C had 4 B at 1.43 to 1.61 Å (of which 1 B is now 2.84 Å away), and lies 0.4 Å off the site, and one B atom has moved 2.0 Å away from the defect's site. At a charge of −2, with one unpaired electron and 45% of the atoms' spin on two B and one C, it has 3 B at 1.95 Å, where C had 4 B at 1.43 to 1.61 Å (of which 1 B is now 2.96 Å away), and lies 0.4 Å off the site, and one B atom has moved 2.2 Å away from the defect's site. At a charge of −3, it has 3 B at 1.96 Å, where C had 4 B at 1.43 to 1.61 Å (of which 1 B is now 2.92 Å away), and lies 0.4 Å off the site, and one B atom has moved 2.1 Å away from the defect's site.", "Formation energy, not settled: 7.98 eV with the Fermi level in mid-gap (2.41 eV at the valence-band top and 6.54 eV at the conduction-band bottom), under the conditions of growth that favour the defect most, with chemical potentials, counted from the elements at 0 K, of −1.08 eV for Br and −0.55 eV for C, in equilibrium with Br₂ gas at 1000 K and 1 bar and solid B₁₃C₂ from the Materials Project.", "At a charge of 0 the defect can capture a hole from the valence-band top, which frees 1.96 eV. Its luminescence isn't settled, since its levels aren't, so these numbers are only for information. The atoms then move, by 3.0 amu^½ Å in mass-weighted distance, and give 0.22 eV to phonons, so the emission peaks at 1.74 eV. By the forces that set off that motion, the phonons' mean energy is 83 meV, and so the Huang–Rhys factor is 2.6. That makes the band 0.31 eV wide at half its height in the cold, and 0.33 eV at 300 K. The two states' parabolas cross 3.5 eV up, which is the classical barrier to capture without light. Any error in HSE06's gap passes into these energies. This capture is at the level (+1/0), 1.96 eV above the valence-band top and 1.84 eV below the conduction-band bottom. That isn't among the levels above, since the state at a charge of +1 misses being stable by 0.31 eV where it comes nearest. In that state, it has 3 B at 1.94 Å, where C had 4 B at 1.43 to 1.61 Å (of which 1 B is now 2.73 Å away), and lies 0.4 Å off the site, and one B atom has moved 1.9 Å away from the defect's site.", "These further numbers aren't settled. Another state at a charge of +1 isn't counted, since a rearrangement reached the far half of the cell. If it is counted, then by r²SCAN's own states, at +3, +2, +1, 0, −1, −2 and −3, (+3/+1) lies 1.55 eV above the valence-band top, and (+1/−2) lies 0.80 eV below the conduction-band bottom. The formation energy in mid-gap is then 7.41 eV, under the conditions of growth that favour the defect most.", "The chemical potentials rest on energies at 0 K in r²SCAN, by our DFT code, of the elements, the host and any competing phases, each relaxed within its symmetry and searched for lower magnetic states in small cells. Those phases were picked from lists of known and predicted crystals by earlier calculations and learned potentials' estimates, so one may have been missed. Unmeasured cells that seem to be only the host with a little of the guest weren't counted."], "on HSE06": ["The defect's levels aren't settled, since at a charge of +1 a rearrangement reached the far half of the cell. Started from the same rearrangement, the perfect supercell gains nothing that matters in PBEsol, so the rearrangement is the defect's own, and reaches too far for this cell. The study goes on without counting those runs of the defect, so none of the numbers below is settled.", "Our DFT code then relaxed the perfect cell and eight of the defect's structures in HSE06, on the same lattice. The perfect cell's atoms hardly moved. The valence-band top and the gap of 3.81 eV are HSE06's by our DFT code for the crystal's own cell, whose atoms were relaxed likewise, but on a k-mesh and with its symmetry kept. That widened the gap by 0.01 eV.", "At each structure's end our DFT code searched for a lower electronic state, with the net spin free. The atoms were held in that search, so it can miss a state that is lower only once they have moved. For the states that count it found none more than 0.03 eV lower.", "As the Fermi level rises through the gap, the defect's charge goes from +3 to +2, then 0, then −2, then −3. (+3/+2) lies 1.79 eV above the valence-band top and 2.02 eV below the conduction-band bottom. (+2/0) lies 2.22 eV above the valence-band top and 1.59 eV below the conduction-band bottom. It takes more than one electron at once (negative U), and there the charge +1 lies 0.29 eV higher. (0/−2) lies 2.79 eV above the valence-band top and 1.02 eV below the conduction-band bottom. It takes more than one electron at once (negative U), and there the charge −1 lies 0.18 eV higher. (−2/−3) lies 3.31 eV above the valence-band top and 0.50 eV below the conduction-band bottom.", "Counting from the valence-band top, the study from r²SCAN's energies, in HSE06's gap of 3.80 eV on r²SCAN's structure, has (+3/+2) at 1.77 eV; (+2/0) at 2.27 eV; (0/−2) at 2.89 eV; (−2/−3) at 3.43 eV.", "At a charge of +3, it has 3 B at 1.93 Å, where C had 4 B at 1.43 to 1.61 Å (of which 1 B is now 3.21 Å away), and lies 0.4 Å off the site, and 2 B atoms have moved 2.4 to 2.5 Å off their sites. At a charge of +2, with one unpaired electron, it has 3 B at 1.93 Å, where C had 4 B at 1.43 to 1.61 Å (of which 1 B is now 3.19 Å away), and lies 0.4 Å off the site, and 2 B atoms have moved 2.4 to 2.5 Å off their sites. At a charge of 0, with one unpaired electron and 35% of the atoms' spin on two B and one C, it has 3 B at 1.93 Å, where C had 4 B at 1.43 to 1.61 Å (of which 1 B is now 2.83 Å away), and lies 0.4 Å off the site, and one B atom has moved 2.0 Å away from the defect's site. At a charge of −2, with one unpaired electron and 32% of the atoms' spin on two B and one C, it has 3 B at 1.94 Å, where C had 4 B at 1.43 to 1.61 Å (of which 1 B is now 2.96 Å away), and lies 0.4 Å off the site, and one B atom has moved 2.2 Å away from the defect's site. At a charge of −3, it has 3 B at 1.95 Å, where C had 4 B at 1.43 to 1.61 Å (of which 1 B is now 2.91 Å away), and lies 0.4 Å off the site, and one B atom has moved 2.1 Å away from the defect's site.", "The defect's own relaxation in HSE06 gained 0.01 eV at +3, 0.01 eV at +2, 0.01 eV at +1, 0.01 eV at 0, 0.01 eV at −1, 0.01 eV at −2 and 0.01 eV at −3.", "At a charge of 0 the defect can capture a hole from the valence-band top, which frees 1.93 eV. Its luminescence isn't settled, since its levels aren't, so these numbers are only for information. The atoms then move, by 3.0 amu^½ Å in mass-weighted distance, and give 0.27 eV to phonons, so the emission peaks at 1.66 eV. By the forces that set off that motion, the phonons' mean energy is 78 meV, and so the Huang–Rhys factor is 3.4. That makes the band 0.34 eV wide at half its height in the cold, and 0.36 eV at 300 K. The two states' parabolas cross 2.6 eV up, which is the classical barrier to capture without light. Any error in HSE06's gap passes into these energies. This capture is at the level (+1/0), 1.93 eV above the valence-band top and 1.88 eV below the conduction-band bottom. That isn't among the levels above, since the state at a charge of +1 misses being stable by 0.29 eV where it comes nearest. In that state, it has 3 B at 1.91 to 1.94 Å, where C had 4 B at 1.43 to 1.61 Å (of which 1 B is now 2.73 Å away), and lies 0.4 Å off the site, and one B atom has moved 1.9 Å away from the defect's site.", "These further numbers aren't settled. Another state at a charge of +1 isn't counted, since a rearrangement reached the far half of the cell before the hybrid's own relaxation. If it is counted, then by HSE06's own states, at +3, +2, +1, 0, −1, −2 and −3, (+3/+1) lies 1.46 eV above the valence-band top, and (+1/−2) lies 0.85 eV below the conduction-band bottom."], "on DD-RSH-CAM": ["The defect's levels aren't settled, since at a charge of +1 a rearrangement reached the far half of the cell. Started from the same rearrangement, the perfect supercell gains nothing that matters in PBEsol, so the rearrangement is the defect's own, and reaches too far for this cell. The study goes on without counting those runs of the defect, so none of the numbers below is settled.", "Our DFT code then relaxed the perfect cell and eight of the defect's structures in DD-RSH-CAM, on the same lattice. The perfect cell's atoms hardly moved. The valence-band top and the gap of 4.02 eV are DD-RSH-CAM's by our DFT code for the crystal's own cell, whose atoms were relaxed likewise, but on a k-mesh and with its symmetry kept. That narrowed the gap by 0.01 eV. DD-RSH-CAM's share of exact exchange falls from 100% at short range to 15% at long range, which is the inverse of the crystal's electronic permittivity, and is half way between at 0.3 Å.", "At each structure's end our DFT code searched for a lower electronic state, with the net spin free. The atoms were held in that search, so it can miss a state that is lower only once they have moved. For the states that count it found none more than 0.03 eV lower.", "As the Fermi level rises through the gap, the defect's charge goes from +3 to +2, then 0, then −2, then −3. (+3/+2) lies 1.88 eV above the valence-band top and 2.13 eV below the conduction-band bottom. (+2/0) lies 2.33 eV above the valence-band top and 1.69 eV below the conduction-band bottom. It takes more than one electron at once (negative U), and there the charge +1 lies 0.31 eV higher. (0/−2) lies 2.89 eV above the valence-band top and 1.13 eV below the conduction-band bottom. It takes more than one electron at once (negative U), and there the charge −1 lies 0.18 eV higher. (−2/−3) lies 3.40 eV above the valence-band top and 0.62 eV below the conduction-band bottom.", "Counting from the valence-band top, the study from r²SCAN's energies, in HSE06's gap of 3.8 eV, has (+3/+2) at 1.77 eV; (+2/0) at 2.27 eV; (0/−2) at 2.89 eV; (−2/−3) at 3.43 eV. That puts (+3/+2) 2.03 eV, (+2/0) 1.53 eV, (0/−2) 0.91 eV and (−2/−3) 0.37 eV below HSE06's conduction-band bottom.", "At a charge of +3, it has 3 B at 1.93 Å, where C had 4 B at 1.44 to 1.61 Å (of which 1 B is now 3.20 Å away), and lies 0.4 Å off the site, and 2 B atoms have moved 2.4 to 2.5 Å off their sites. At a charge of +2, with one unpaired electron, it has 3 B at 1.93 Å, where C had 4 B at 1.44 to 1.61 Å (of which 1 B is now 3.19 Å away), and lies 0.4 Å off the site, and 2 B atoms have moved 2.4 to 2.5 Å off their sites. At a charge of 0, with one unpaired electron and 35% of the atoms' spin on two B and one C, it has 3 B at 1.94 Å, where C had 4 B at 1.44 to 1.61 Å (of which 1 B is now 2.82 Å away), and lies 0.4 Å off the site, and one B atom has moved 2.0 Å away from the defect's site. At a charge of −2, with one unpaired electron and 31% of the atoms' spin on two B and one C, it has 3 B at 1.94 Å, where C had 4 B at 1.44 to 1.61 Å (of which 1 B is now 2.95 Å away), and lies 0.4 Å off the site, and one B atom has moved 2.1 Å away from the defect's site. At a charge of −3, it has 3 B at 1.95 Å, where C had 4 B at 1.44 to 1.61 Å (of which 1 B is now 2.90 Å away), and lies 0.4 Å off the site, and one B atom has moved 2.1 Å away from the defect's site.", "The defect's own relaxation in DD-RSH-CAM gained 0.01 eV at +3, 0.01 eV at +2, 0.01 eV at +1, 0.01 eV at 0, 0.01 eV at −1, 0.01 eV at −2 and 0.01 eV at −3.", "At a charge of 0 the defect can capture a hole from the valence-band top, which frees 2.02 eV. Its luminescence isn't settled, since its levels aren't, so these numbers are only for information. The atoms then move, by 3.0 amu^½ Å in mass-weighted distance, and give 0.25 eV to phonons, so the emission peaks at 1.76 eV. By the forces that set off that motion, the phonons' mean energy is 80 meV, and so the Huang–Rhys factor is 3.1. That makes the band 0.34 eV wide at half its height in the cold, and 0.35 eV at 300 K. The two states' parabolas cross 3.1 eV up, which is the classical barrier to capture without light. Any error in DD-RSH-CAM's gap passes into these energies. This capture is at the level (+1/0), 2.02 eV above the valence-band top and 2.00 eV below the conduction-band bottom. That isn't among the levels above, since the state at a charge of +1 misses being stable by 0.31 eV where it comes nearest. In that state, it has 3 B at 1.91 to 1.94 Å, where C had 4 B at 1.44 to 1.61 Å (of which 1 B is now 2.72 Å away), and lies 0.4 Å off the site, and one B atom has moved 1.9 Å away from the defect's site.", "These further numbers aren't settled. Another state at a charge of +1 isn't counted, since a rearrangement reached the far half of the cell before the hybrid's own relaxation. If it is counted, then by DD-RSH-CAM's own states, at +3, +2, +1, 0, −1, −2 and −3, (+3/+1) lies 1.56 eV above the valence-band top, and (+1/−2) lies 0.95 eV below the conduction-band bottom."]}, "run_times": ["HSE06 single point, with a search for lower states, in our DFT code, 2 runs (120 atoms): 118 to 161 s each on 8 vCPUs (AMD EPYC, Intel Xeon).", "HSE06 relaxation, with a search for lower states, in our DFT code, 10 runs (120 atoms): 82 to 1,649 s each on 8 vCPUs (AMD EPYC, Intel Xeon).", "HSE06 band edges of the host in our DFT code (15 atoms): 17 s on 16 vCPUs (AMD EPYC).", "HSE06 relaxation of the host's own cell in our DFT code (15 atoms): 28 s on 8 vCPUs (AMD EPYC).", "HSE06 band edges of the host in our DFT code (15 atoms): 174 s on 8 vCPUs (Intel Xeon).", "DD-RSH-CAM single point, with a search for lower states, in our DFT code, 2 runs (120 atoms): 80 to 174 s each on 8 vCPUs (AMD EPYC).", "DD-RSH-CAM relaxation, with a search for lower states, in our DFT code, 10 runs (120 atoms): 95 to 2,338 s each on 8 vCPUs (AMD EPYC, Intel Xeon).", "DD-RSH-CAM band edges of the host in our DFT code (15 atoms): 22 s on 16 vCPUs (AMD EPYC).", "DD-RSH-CAM relaxation of the host's own cell in our DFT code (15 atoms): 44 s on 8 vCPUs (AMD EPYC).", "DD-RSH-CAM band edges of the host in our DFT code (15 atoms): 63 s on 8 vCPUs (AMD EPYC)."]}